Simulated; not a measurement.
{"title": "Selective deposition: Hf(OtBu)₄ [tetrakis(tert-butoxo)hafnium] on a layer of the inhibitor BuPO₃H₂ [butylphosphonic acid] on bare Cu(111)", "layer": {"each_molecule_binds_by": "BuPO₃H₂ → PC₄H₁₀O₃* + ½ H₂", "molecules_in_the_full_cell": 8, "molecules_per_nm2": 5.4, "note": "The layer is taken as given here, whether or not it would form and last at a process's temperature."}, "notation": "A star marks what is bound to the surface, and an inhibitor's group is written as its formula in square brackets.", "series": [{"series": "Selective deposition: Hf(OtBu)₄ [tetrakis(tert-butoxo)hafnium] on a layer of BuPO₃H₂ [butylphosphonic acid] on each surface", "what_changes": "the surface"}, {"series": "Selective deposition: each precursor on a layer of BuPO₃H₂ [butylphosphonic acid] on bare Cu(111)", "what_changes": "the precursor"}, {"series": "Selective deposition: Hf(OtBu)₄ [tetrakis(tert-butoxo)hafnium] on a layer of each inhibitor on bare Cu(111)", "what_changes": "the inhibitor"}], "method": {"slab": "The slab was cut from the bulk crystal, with 4 atomic layers. The lowest 2 are held at the bulk's places. Its pattern was then repeated in a wider cell. Learned potentials proposed the layer's packing. For this record DFT relaxed all but the 54 held atoms of the slab's 252 (Cu₁₀₈P₈C₃₂H₈₀O₂₄), in a periodic cell of 13.08 by 13.08 Å at 120° (1.48 nm²) that is 37.5 Å high. Those atoms and that height are the full layer's.", "dft": "Plane-wave PAW DFT, with a cutoff of 540 eV (around which the plane waves fade out), a 2×2 mesh of k-points shifted from Γ by 0.5 and 0.5 of a step, Gaussian smearing of 0.2 eV and a dipole correction. Each gas is one molecule in a box, at the same cutoff. Structures were converged on r²SCAN+rVV10's own forces, to 0.05 eV/Å, or at worst 0.1, unless a doubt says otherwise, by our optimiser, in which a learned potential only chooses the next point. Each energy is then a single point with a search for lower electronic states, magnetic ones included. The values in optB88-vdW and rev-vdW-DF2 are such single points on r²SCAN+rVV10's structures, and not those methods' own minima or saddles.", "search": "The structures were proposed by the potential PET-MAD (PET-MAD-S 1.6, learned from r²SCAN without spin), with D3(BJ) added. For binding, the whole precursor was dropped on the layer from up to 32 starts, and the lowest were briefly annealed with the layer. A reaction's own start counts as bound too, unless the potential's way in to it has a hump that would hinder it. A lower start behind such a hump is noted, or listed as a reaction if it binds by over 1.8 eV. Each search's energies count from the lowest, in DFT, of a few forms of the layer alone, among them any lower one that it had itself made. These reactions were searched, unless a note says otherwise: the sort that is fastest on the clean face and up to two others, at the roomiest places that the layer leaves, and the likeliest of a few sorts of attack on the inhibitor. For each, the precursor was lowered into the layer from up to 32 starts, held with its bonds half made, and annealed. The lowest structures were climbed to saddles, or scanned along those bonds. Where the top was low, the precursor was also drawn back out by stages, to look for a higher point on its way in. DFT then converged the best path's top and its products, but didn't follow the path between them. A saddle has a negative curvature in DFT along the reacting bonds, and may have soft unstable motions besides. Where none was reached, the top is a structure that springs held, without the springs' energy, which can lie above or below the true saddle. Where the way in has a top too, the values are for the one whose free energy at 500 K is estimated to be higher, and each rate takes whichever is higher by its own method and temperature. One search or more was repeated with springs that keep the face's reacting atoms or the attacked inhibitor in place, as its first path had strayed. That can also bar a real path, such as one that pulls an atom out of the face. A second learned potential also annealed some of the best structures, and its structure is used where DFT found that clearly lower. A lower pose or path, or another reaction altogether, may exist.", "states": "All of these are r²SCAN+rVV10's, unless a key names another method. An atom's number is its place in the cell, and a bonded neighbour is any atom within about 1.3 times the sum of the covalent radii, which at a saddle can be a mere contact. Energies count from the surface before the step, with any arriving gas far away. The dipole is the whole cell's, and is positive where its positive end is on top. The room above a site is the mean distance to the inhibitors' nearest heavy atom from points 1.5, 3 and 4.5 Å above it, each counted up to 6 Å. Positions are those of the precursor and the atoms that hold it, with the vacuum along +z.", "rates": "Rates are by transition-state theory, from each named method's energies on r²SCAN+rVV10's structures, with a value for each temperature. The spread is the range of the methods' logarithms. rev-vdW-DF2 and optB88-vdW are close kin, so their agreement shows little. Gases are ideal, with their translation, rigid rotation, symmetry number and spin. Estimated vibrations come from a rule of ours, which turns a gas's rigid motions into soft vibrations and is fitted to calculated ones, so their prefactors are only typical ones. On 919 calculated states, most of them outside that fit, it misses the free energy's thermal part by 12% on average (about 13-fold in a rate at 280 °C), and by far more with bulky ligands, so it's shifted to match a like calculated state where there is one. For a bulky precursor that is bonded or reacting on an insulator's layer, that shift instead comes from fits of ours to how tightly its structure is held, made on about 4,000 calculated states. With each face left out in turn, they miss those states' thermal part by 5% on average (about threefold in a rate at 250 °C). They're less sure in the most crowded states, and at a top that is no saddle. On a conductor's layer the same fits are used, and are less sure, since they were made on insulators. They're corrected there by half of their mean miss on the clean face, for that precursor or else for others. Every site is taken to cover 0.2 nm², to match the calculated one, to ignore its neighbours and to trap each molecule that strikes it while it's empty. Desorption follows from that by detailed balance. “At once” marks a constant over kT/h, about 10¹³ s⁻¹, where this theory fails and no spread is given. A reaction's rate is how fast an unreacted site is converted for good, if that were its only reaction. A product can fall back until its by-product leaves, or until a further step uses it up, which is assumed to take a second. Only the time that a site spends unreacted is counted, so a rate can exceed that step's. An H atom that splits off an arriving molecule on a metal is assumed not to return. The rate includes the wait for a molecule, so it can't exceed the collisions, and methods that all reach that limit may still differ on the barrier. Tunnelling, other conformers and a weakly bound molecule's free gliding are left out, so the spread isn't the whole error. These are single steps on an ideal face, and not rates of growth."}, "known_errors": ["This method's transition states missed our check against measurements: r²SCAN+rVV10 put 18 of 19, mostly of small molecules on silicon and metals, lower against the gas than experiments do, and was off by 0.38 eV on average (76% of their mean size, or 3.7 decades in a rate at 250 °C), and rev-vdW-DF2 by 0.30 eV (59%). A second check judged r²SCAN+rVV10's mean errors by pass marks that we fixed beforehand. Its measurements are mostly of small molecules, and its desorptions mostly of weakly bound ones, near 200 K. The 55 free-energy barriers to desorption from metals were 22% off, mostly too high, which passes, but is no better than guessing one value for all (rev-vdW-DF2 was 30% off, mostly too low, and misses). Without Au and Ag r²SCAN+rVV10's error is 32%, which would miss. The 31 on bare oxides and graphite were 18% off, which passes (rev-vdW-DF2 was 29% off, and misses). The 20 prefactors of desorption were 1.5 decades off, mostly too high, which only just passes, but is no better than guessing one value for all. The 16 free-energy barriers to a first reaction on metals were 26% off, mostly too low, which misses (rev-vdW-DF2 was 26% off, mostly too low, and misses). The 14 free-energy barriers to a layer's decomposition on metals were 51% off, mostly too high, which misses, and is no better than guessing one value for all (rev-vdW-DF2 was 50% off, and misses). The worst was four times too high, in a perfect layer that left its fragments no free site, and 3 more layers gave no value. The 10 chances that a precursor reacts at a collision were 4.2 decades off, too high in 8, which misses, and is no better than guessing one value for all (rev-vdW-DF2 was 4.0 decades off, too high in 8, and misses). About half of those references are our estimates from the dose that saturates a face, whereas the calculation is for its best site. The 12 chances that H₂ or CH₄ reacts at a collision with a metal were 1.6 decades off, too high in 12, which passes (rev-vdW-DF2 was 1.0 decades off, too high in 10, and passes). The 43 full layers' densities were 27% off, which misses. On metals the outcome was right for 42 of 43 molecules that react on heating, and 18 of 27 that leave whole, which misses. Another 5 of its slowest cases hadn't ended. No rate was checked for a precursor of Mo, Ru or Hf, on a native oxide, or for any precursor on a layer.", "The layer is one packing in a small periodic cell, on an ideal slab, and a missing molecule repeats in every cell. A real layer has a range of gaps, and boundaries and dirt, and can spread aside to make room. A co-reactant can also change it, as by hydrolysing a silane's remaining ligands. So these numbers don't say whether a real film grows. No barrier in a layer has been checked against a measurement.", "Forty cases on layers were searched again, from another seed and with twice the effort. In r²SCAN+rVV10, 76 bound states moved by 0.06 eV on average (5% of the binding), and three were lower by 0.2 to 0.9 eV. 126 reactions' tops moved by 0.15 eV (13% of their mean distance from the gas's level): 12 were lower by 0.2 to 1.3 eV, and 14 higher by 0.2 to 1.0. So the fastest rate at 250 °C moved over a hundredfold on 17 of 75 faces. Both searches share their potentials and their rules for sites, and can miss the same path.", "Outside the rates, energies are electronic ones, extrapolated to no smearing, with no zero-point, thermal or entropy terms and no spin–orbit coupling. They hold for this slab and coverage, and the slab's size wasn't varied for this case.", "These are calculated steps on ideal slabs, and no forecast of whether or where a film grows, even where the methods agree. A rule that we built on such steps called 22 of 50 published cases of selective deposition rightly (44%), where always saying “no selectivity” gets 25."], "on_the_full_layer": {"the_layer_alone": {"room_above_the_roomiest_site_Å": 1.9, "work_function_eV": 3.67, "dipole_e_Å": 1.03}, "binding": {"value": {"quantity": "adsorption energy of the whole precursor, which is negative where it binds", "eV": {"r²SCAN+rVV10": -0.64, "optB88-vdW": -0.92, "rev-vdW-DF2": -0.52}, "agreement": "The slab's 3 methods with dispersion agree on the sign, and span 0.40 eV, or 62% of r²SCAN+rVV10's value."}, "held_by": "no bond or hydrogen bond, going by distances", "shortest_distances_Å": {"its H to an inhibitor's H": 2.22}, "height_of_its_Hf_above_the_undisturbed_layer's_highest_heavy_atom_Å": 4.6, "bader_charge_of_the_bound_molecule_e": 0.01}, "reactions": [{"sort": "scission of its Hf–OtBu bond", "equation": "Hf(OtBu)₄ → Hf(OtBu)₃* + OtBu*"}, {"sort": "scission of one of its C–H bonds", "equation": "Hf(OtBu)₄ → C₁₆H₃₅HfO₄* + H*, by C–H scission"}, {"sort": "an attack at the O that anchors the inhibitor, with a ligand going to the face's Cu", "equation": "[C₄H₁₀O₃P]* + Hf(OtBu)₄ → OtBu* + [C₄H₁₀O₃P]Hf(OtBu)₃*", "outcome": "Its products didn't keep their bonds as DFT relaxed them."}], "rates": {"celsius": [150, 250, 350], "gas_pressure_Pa": 10, "log10_collisions_with_a_site_per_second": [4.1, 4.0, 4.0], "the_whole_molecule": {"vibrations": "estimated", "entropy_of_adsorption_J_per_mol_K_at_250_C_and_1_bar": -249, "desorption": {"log10_rate_constant_per_second": {"r²SCAN+rVV10": ["at once", "at once", "at once"], "rev-vdW-DF2": ["at once", "at once", "at once"], "optB88-vdW": [11.2, "at once", "at once"]}}, "log10_share_of_sites_taken_if_it_did_not_react": {"r²SCAN+rVV10": [-10.5, -11.8, -12.6], "rev-vdW-DF2": [-11.9, -12.9, -13.5], "optB88-vdW": [-7.2, -9.1, -10.3], "spread": [4.7, 3.8, 3.2]}}, "reactions": [{"equation": "Hf(OtBu)₄ → Hf(OtBu)₃* + OtBu*"}, {"equation": "Hf(OtBu)₄ → C₁₆H₃₅HfO₄* + H*, by C–H scission"}]}}, "on_the_layer_with_one_molecule_missing": {"the_layer_alone": {"room_above_the_roomiest_site_Å": 2.9, "work_function_eV": 3.49, "dipole_e_Å": 1.19}, "binding": {"value": {"quantity": "adsorption energy of the whole precursor, which is negative where it binds", "eV": {"r²SCAN+rVV10": -0.77, "optB88-vdW": -1.11, "rev-vdW-DF2": -0.66}, "agreement": "The slab's 3 methods with dispersion agree on the sign, and span 0.45 eV, or 58% of r²SCAN+rVV10's value."}, "held_by": "no bond or hydrogen bond, going by distances", "shortest_distances_Å": {"its C to an inhibitor's H": 2.68}, "height_of_its_Hf_above_the_undisturbed_layer's_highest_heavy_atom_Å": 3.5, "bader_charge_of_the_bound_molecule_e": 0.02, "notes_on_the_results": {"doubts": ["The search met a form of the layer that lies 0.76 eV below the one that it was given, and its energies count from that."]}}, "reactions": [{"sort": "scission of its Hf–OtBu bond", "equation": "Hf(OtBu)₄ → Hf(OtBu)₃* + OtBu*"}, {"sort": "scission of one of its C–H bonds", "equation": "Hf(OtBu)₄ → C₁₆H₃₅HfO₄* + H*, by C–H scission"}, {"sort": "an attack at the inhibitor's own O–H", "equation": "[C₄H₉O₃P]H* + Hf(OtBu)₄ → [C₄H₉O₃P]Hf(OtBu)₃* + tBuOH"}], "rates": {"celsius": [150, 250, 350], "gas_pressure_Pa": 10, "log10_collisions_with_a_site_per_second": [4.1, 4.0, 4.0], "the_whole_molecule": {"vibrations": "estimated", "entropy_of_adsorption_J_per_mol_K_at_250_C_and_1_bar": -249, "desorption": {"log10_rate_constant_per_second": {"r²SCAN+rVV10": [12.9, "at once", "at once"], "rev-vdW-DF2": ["at once", "at once", "at once"], "optB88-vdW": [8.9, 11.2, 12.7]}}, "log10_share_of_sites_taken_if_it_did_not_react": {"r²SCAN+rVV10": [-8.9, -10.4, -11.5], "rev-vdW-DF2": [-10.2, -11.5, -12.4], "optB88-vdW": [-4.8, -7.2, -8.7], "spread": [5.4, 4.3, 3.7]}}, "reactions": [{"equation": "Hf(OtBu)₄ → Hf(OtBu)₃* + OtBu*"}, {"equation": "Hf(OtBu)₄ → C₁₆H₃₅HfO₄* + H*, by C–H scission"}, {"equation": "[C₄H₉O₃P]H* + Hf(OtBu)₄ → [C₄H₉O₃P]Hf(OtBu)₃* + tBuOH, where the inhibitor's group is in square brackets", "vibrations": "estimated", "over_its_transition_state_from_the_bound_molecule": {"log10_prefactor_per_second_at_250_C": 10.3, "arrhenius_activation_energy_eV_at_250_C": {"r²SCAN+rVV10": 2.88, "rev-vdW-DF2": 3.12, "optB88-vdW": 2.8}, "log10_rate_constant_per_second": {"r²SCAN+rVV10": [-24.0, -17.4, -13.0], "rev-vdW-DF2": [-26.8, -19.7, -14.8], "optB88-vdW": [-23.0, -16.7, -12.3], "spread": [3.8, 3.0, 2.5]}}, "log10_reverse_rate_constant_per_second": {"r²SCAN+rVV10": [-4.7, -1.5, 0.7], "rev-vdW-DF2": [-5.0, -1.8, 0.4], "optB88-vdW": [-3.8, -0.8, 1.3], "spread": [1.2, 1.0, 0.9]}, "desorption_of_its_by_product": "at once", "log10_chance_that_a_colliding_molecule_reacts_before_it_leaves": {"r²SCAN+rVV10": [-36.9, -31.9, -28.4], "rev-vdW-DF2": [-41.0, -35.2, -31.2], "optB88-vdW": [-31.9, -27.8, -25.0], "spread": [9.1, 7.4, 6.2]}, "log10_rate_per_site_per_second_if_it_were_the_only_reaction": {"r²SCAN+rVV10": [-32.8, -27.9, -24.4], "rev-vdW-DF2": [-37.0, -31.2, -27.3], "optB88-vdW": [-27.8, -23.8, -21.0], "spread": [9.2, 7.4, 6.3]}}]}}, "run_times": ["annealing of the layer with the learned potential PET-MAD and D3(BJ), 2 runs (234 to 252 atoms): 1,014 to 2,033 s each on 16 vCPUs (Intel Xeon).", "search for the precursor's poses on the layer with the learned potential PET-MAD and D3(BJ), 2 runs (291 to 309 atoms): 1,067 to 1,463 s each on 32 vCPUs (AMD EPYC, Intel Xeon).", "search for the precursor's reaction in the layer with the learned potential PET-MAD and D3(BJ), 8 runs (291 to 309 atoms): 2,737 to 7,206 s each on 32 vCPUs (AMD EPYC, Intel Xeon).", "r²SCAN+rVV10 relaxation of a molecule in the DFT code, with the learned potential PET-MAD choosing the steps (57 atoms): 172 s on 16 vCPUs (AMD EPYC).", "r²SCAN+rVV10 single point of a molecule in the DFT code, with a search for lower electronic states (57 atoms): 72 s on 16 vCPUs (AMD EPYC).", "r²SCAN+rVV10 relaxation, with the learned potential PET-MAD choosing the steps, 7 runs (276 to 309 atoms): 243 to 1,362 s each on 32 vCPUs (AMD EPYC, Intel Xeon).", "anneals by molecular dynamics, and relaxations with a learned potential, and not DFT, 3 runs (291 to 309 atoms): 102 to 171 s each on one shared H100.", "r²SCAN+rVV10 single point, with a search for lower electronic states, 11 runs (234 to 309 atoms): 1,241 to 4,098 s each on 32 vCPUs (AMD EPYC, Intel Xeon).", "r²SCAN+rVV10 relaxation, with the learned potential PET-MAD choosing the steps, 5 runs (234 to 252 atoms): 146 to 1,621 s each on 16 vCPUs (AMD EPYC).", "r²SCAN+rVV10 held relaxation, with the learned potential PET-MAD choosing the steps, 4 runs (291 to 309 atoms): 213 to 610 s each on 32 vCPUs (AMD EPYC).", "rev-vdW-DF2 single point, with a search for lower electronic states, 10 runs (234 to 309 atoms): 699 to 3,736 s each on 32 vCPUs (AMD EPYC, Intel Xeon).", "optB88-vdW single point, with a search for lower electronic states, 10 runs (234 to 309 atoms): 778 to 3,612 s each on 32 vCPUs (AMD EPYC, Intel Xeon).", "rev-vdW-DF2 single point of a molecule in the DFT code, with a search for lower electronic states (57 atoms): 38 s on 16 vCPUs (AMD EPYC).", "optB88-vdW single point of a molecule in the DFT code, with a search for lower electronic states (57 atoms): 37 s on 16 vCPUs (AMD EPYC).", "rev-vdW-DF2 single point, with a search for lower electronic states (309 atoms): 1,033 s on 60 vCPUs (Intel Xeon).", "optB88-vdW single point, with a search for lower electronic states (309 atoms): 2,537 s on 60 vCPUs (Intel Xeon).", "r²SCAN+rVV10 search for a saddle in the DFT code, with the learned potential PET-MAD choosing the steps, 2 runs (291 atoms): 484 to 998 s each on 32 vCPUs (AMD EPYC, Intel Xeon).", "r²SCAN+rVV10 relaxation of a molecule in the DFT code, with the learned potential PET-MAD choosing the steps (15 atoms): 19 s on 8 vCPUs (AMD EPYC).", "r²SCAN+rVV10 single point of a molecule in the DFT code, with a search for lower electronic states (15 atoms): 23 s on 8 vCPUs (AMD EPYC).", "rev-vdW-DF2 single point of a molecule in the DFT code, with a search for lower electronic states (15 atoms): 16 s on 8 vCPUs (AMD EPYC).", "optB88-vdW single point of a molecule in the DFT code, with a search for lower electronic states (15 atoms): 22 s on 8 vCPUs (AMD EPYC)."]}